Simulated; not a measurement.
{"material": "amorphous Al₂O₃", "defect": "C in place of O", "method": "These results are calculated by density functional theory, in the hybrid HSE06 unless a key names another functional. The film is modelled by 6 periodic cells, with no surface, which were chosen from 8 for a low energy and a wide gap. First the learned potential PET-MAD-S 1.6 quenched them from the melt at about 60 K/ps, with springs to keep hot anions from pairing. r²SCAN then aged each by keeping whichever of over 100 local disturbances lowered it, and r²SCAN+rVV10 relaxed it to zero stress. Plain r²SCAN then relaxed its atoms once more. Each site is a random O atom of a cell. The film only relaxes about the defect, and isn't melted or annealed with it, so an impurity that was there during growth may be bonded otherwise. Our plane-wave PAW DFT code relaxed each charge at fixed volume and spin, first in r²SCAN (500 eV) from distorted starts and from the neighbouring charges' structures, and then in HSE06 (450 eV) from the best of those, at the k-point (¼, ¼, ¼), with Γ too for the band edges. Spin–orbit coupling and zero-point motion are left out. Charged cells have Kumagai and Oba's correction, and vertical levels that of Gake et al., both in our own code, with the film's dielectric constants from perturbation theory in r²SCAN, at Γ in one to three of its cells.", "known_error": "In our tests, mostly on vacancies, H and main-group guests in oxides and nitrides, a site's thermodynamic level in HSE06 moved by 0.05 eV in VASP at the same structures (root mean square), by 0.2 in a cell four times as large, and by 0.2 with 60% more starts, which moved a mean of six sites by 0.1. Most hardly moved, and a few by 1 eV or more. Those starts moved HSE06's vertical levels by 0.4 eV, and formation energies in both HSE06 and r²SCAN by 0.2, apart from two sites in Si₃N₄. Where we compared them, HSE06's gaps of such cells lay from about 1.5 eV under measured ones (SiO₂ and AlN) to about 1 over (Nb₂O₅), so whether a level near an edge is in a real film's gap isn't settled.", "check_against_measurements": "In HSE06, eleven vertical levels in amorphous oxides were 0.9 eV from measured absorption, photoemission and detrapping energies (root mean square), which misses our bar of 0.6, though an absorption also has the attraction that these leave out. The error in a change was 1.2 eV, against 2.1 for predicting none. HSE06's thermodynamic levels in two silicate glasses failed against redox potentials in melts: under 80% of pairs were in order, and changes were worse than predicting none. A melt compensates each charge and these cells don't, and the errors follow the defect's charge, by about 1 eV for each unit.", "definitions": "A level is the Fermi level at which two relaxed charges are equal in energy, whatever barrier lies between them. A vertical level keeps the atoms of its first charge, and has no attraction between electron and hole. Each method's edges are its own highest filled and lowest empty levels of the same cell with nothing added. They can be tail states, and they and the film's own traps can lie on the miscoordinated atoms that a fast quench leaves. U is the level at which a charge gains an electron less that at which it loses one. It is given only at sites where every carrier is on or beside the defect, so its mean needn't be the difference of the mean levels. A carrier counts as spread if under about half of it lies in a sphere of 15 atoms' volume. So small a cell can't hold a shallow, hydrogen-like state. A state with no unpaired electron is spin-restricted. Each method has its own state of each charge, which is the lowest that it found, except that one with a spread carrier has to be 0.7 eV lower to count, and one with a carrier trapped elsewhere 0.5 eV. Charges that weren't tried can be lower, as the film itself can trap further carriers. A bond is any contact within 0.45 Å of the covalent radii's sum that no third atom bridges at over 80°. Formation energies have the Fermi level at the method's own valence edge, and exchange atoms with graphite and O₂ molecules. They leave out what the glass itself gained, where undoing the defect shows a gain. An atom's spin or share is that in its Voronoi cell.", "charges_tried": ["+2", "+1", "0", "−1", "−2"], "site": "4 of 6", "place_angstrom": [5.96, 8.41, 6.79], "bonds_of_the_O_that_was_there_in_r2scan": "Al at 1.77, Al at 1.77, Al at 1.82 Å", "the_host_cells_atoms_by_number_of_bonds_in_r2scan": {"Al": {"4": 21, "5": 19, "6": 4}, "O": {"2": 3, "3": 55, "4": 8}}, "structure_before_relaxing_made_from_the_r2scan_host": {"lattice_angstrom": [[10.424, -0.027, -0.093], [-0.027, 10.313, 0.183], [-0.093, 0.183, 10.787]], "positions_angstrom": {"Al1": [9.85, 7.89, 7.23], "Al2": [8.38, 10.27, 3.46], "Al3": [8.18, 6.14, 5.24], "Al4": [0.93, 5.05, 7.98], "Al5": [5.69, 5.9, 3.45], "Al6": [1.79, 2.8, 6.66], "Al7": [2.08, 7.62, 9.2], "Al8": [0.08, 8.21, 1.06], "Al9": [9.79, 3.28, 1.02], "Al10": [8.71, 2.98, 4.95], "Al11": [10.12, 2.55, 9.22], "Al12": [8.47, 6.77, 2.45], "Al13": [10.08, 0.54, 0.66], "Al14": [3.24, 4.98, 10.33], "Al15": [7.33, 9.26, 1.21], "Al16": [2.07, 2.69, 1.3], "Al17": [3.7, 8.1, 3.71], "Al18": [0.57, 10.31, 8.27], "Al19": [4.55, 8.71, 7.82], "Al20": [1.11, 3.77, 4.0], "Al21": [7.0, 4.53, 1.14], "Al22": [7.27, 2.22, 7.83], "Al23": [0.56, 6.94, 4.16], "Al24": [3.09, 0.66, 7.78], "Al25": [1.94, 8.87, 6.0], "Al26": [5.42, 0.74, 9.89], "Al27": [2.8, 9.81, 0.2], "Al28": [8.32, 0.25, 6.35], "Al29": [4.83, 7.76, 10.85], "Al30": [5.78, 5.76, 9.36], "Al31": [1.36, 9.85, 2.83], "Al32": [8.49, 5.01, 8.98], "Al33": [4.83, 2.98, 2.82], "Al34": [5.96, 4.3, 5.68], "Al35": [7.58, 2.14, 2.01], "Al36": [8.29, 9.9, 9.42], "Al37": [4.92, 10.07, 2.38], "Al38": [0.58, 5.84, 0.12], "Al39": [6.44, 8.54, 5.09], "Al40": [7.16, 7.53, 7.83], "Al41": [3.32, 6.19, 6.44], "Al42": [2.79, 5.4, 2.52], "Al43": [4.75, 3.17, 8.2], "Al44": [2.83, 1.24, 3.98], "O45": [5.56, 4.17, 3.92], "O46": [1.97, 10.01, 4.57], "O47": [4.52, 1.31, 3.33], "O48": [7.72, 4.46, 5.35], "O49": [6.88, 5.97, 2.14], "O50": [10.33, 3.52, 5.09], "O51": [4.58, 10.24, 8.76], "O52": [3.22, 9.2, 2.4], "O53": [8.24, 1.85, 3.64], "O54": [3.39, 2.39, 7.51], "O55": [9.81, 0.73, 9.14], "O56": [4.82, 5.53, 5.99], "O57": [9.09, 9.28, 0.43], "O58": [5.7, 8.5, 1.32], "O59": [8.51, 8.28, 8.72], "O60": [3.24, 8.37, 10.4], "O61": [0.69, 3.5, 2.28], "O62": [7.19, 5.14, 10.3], "O63": [3.4, 7.29, 7.88], "O64": [0.7, 7.7, 10.39], "O65": [2.95, 3.34, 10.73], "O66": [8.33, 1.98, 6.3], "O67": [3.35, 9.64, 6.79], "O68": [8.52, 3.22, 8.68], "O69": [0.81, 8.07, 2.81], "O70": [9.85, 5.92, 7.98], "O71": [3.28, 3.71, 2.51], "O72": [7.43, 0.41, 7.87], "O73": [9.67, 6.57, 1.18], "O74": [8.33, 7.39, 6.39], "O75": [7.07, 5.76, 8.03], "O76": [0.75, 3.31, 8.11], "O77": [4.43, 4.73, 8.86], "O78": [4.77, 5.8, 0.14], "O79": [2.07, 4.93, 6.65], "O80": [6.86, 10.19, 10.44], "O81": [9.73, 9.74, 6.96], "O82": [2.08, 0.24, 9.22], "O83": [9.32, 6.28, 3.92], "O84": [8.41, 3.87, 1.92], "O85": [2.13, 5.55, 0.95], "O86": [8.74, 1.76, 0.73], "O87": [8.11, 8.49, 2.66], "O88": [1.13, 9.77, 0.95], "O89": [5.97, 3.09, 6.9], "O90": [7.7, 9.79, 5.05], "O91": [1.84, 5.76, 9.33], "O92": [1.09, 8.53, 7.98], "O93": [2.3, 2.68, 4.87], "O94": [6.9, 0.36, 2.12], "O95": [0.58, 2.12, 0.19], "O96": [2.08, 1.26, 2.37], "O97": [9.89, 4.59, 10.34], "O98": [0.5, 7.74, 5.73], "O99": [5.18, 9.02, 3.98], "O100": [2.96, 7.53, 5.2], "O101": [1.43, 1.04, 6.93], "O102": [5.89, 2.27, 9.2], "O103": [5.72, 7.63, 9.23], "O104": [1.58, 5.5, 3.81], "O105": [10.02, 0.15, 2.51], "O106": [4.37, 0.39, 0.47], "O107": [6.69, 6.85, 4.54], "O108": [6.06, 3.04, 1.57], "O109": [4.11, 6.49, 2.99], "C110": [5.96, 8.41, 6.79]}}, "gap_in_hse06_ev": 5.44, "gap_in_r2scan_ev": 4.34, "levels": [{"charges": "+2/+1", "above_valence_edge_in_hse06_ev": 3.15, "below_conduction_edge_in_hse06_ev": 2.29, "above_valence_edge_in_r2scan_ev": 2.21}, {"charges": "+1/0", "above_valence_edge_in_hse06_ev": 2.23, "below_conduction_edge_in_hse06_ev": 3.2, "above_valence_edge_in_r2scan_ev": 1.14, "notes_on_hse06": ["Here neither charge is the lowest anywhere in the gap."]}, {"charges": "0/−1", "above_valence_edge_in_hse06_ev": 2.62, "below_conduction_edge_in_hse06_ev": 2.81, "above_valence_edge_in_r2scan_ev": 1.82}, {"charges": "−1/−2", "above_valence_edge_in_hse06_ev": 3.83, "below_conduction_edge_in_hse06_ev": 1.61, "above_valence_edge_in_r2scan_ev": 3.02}, {"charges": "+2/0", "above_valence_edge_in_hse06_ev": 2.69, "below_conduction_edge_in_hse06_ev": 2.75, "above_valence_edge_in_r2scan_ev": 1.68}, {"charges": "+2/−1", "above_valence_edge_in_hse06_ev": 2.67, "below_conduction_edge_in_hse06_ev": 2.77, "above_valence_edge_in_r2scan_ev": 1.73}], "vertical_levels": [{"from_charge": "+2", "to_charge": "+1", "above_valence_edge_in_hse06_ev": 4.77, "below_conduction_edge_in_hse06_ev": 0.67}, {"from_charge": "+1", "to_charge": "+2", "above_valence_edge_in_hse06_ev": 1.47, "below_conduction_edge_in_hse06_ev": 3.97}, {"from_charge": "+1", "to_charge": "0", "above_valence_edge_in_hse06_ev": 5.72, "below_conduction_edge_in_hse06_ev": -0.28, "notes_on_hse06": ["Here it lies within the conduction band."]}, {"from_charge": "0", "to_charge": "+1", "above_valence_edge_in_hse06_ev": -0.21, "below_conduction_edge_in_hse06_ev": 5.65, "notes_on_hse06": ["Here it lies within the valence band."]}, {"from_charge": "0", "to_charge": "−1", "above_valence_edge_in_hse06_ev": 4.24, "below_conduction_edge_in_hse06_ev": 1.19}, {"from_charge": "−1", "to_charge": "0", "above_valence_edge_in_hse06_ev": 1.17, "below_conduction_edge_in_hse06_ev": 4.27}, {"from_charge": "−1", "to_charge": "−2", "above_valence_edge_in_hse06_ev": 5.79, "below_conduction_edge_in_hse06_ev": -0.35, "notes_on_hse06": ["Here it lies within the conduction band."]}, {"from_charge": "−2", "to_charge": "−1", "above_valence_edge_in_hse06_ev": 2.32, "below_conduction_edge_in_hse06_ev": 3.11}], "u_by_charge_in_hse06_ev": {"+1": -0.92, "0": 0.39, "−1": 1.2}, "states_in_hse06": [{"charge": "+2", "unpaired_electrons": 0, "carriers": "on or beside the defect", "lowest_of_the_charges_tried_at_fermi_levels": "below 2.67 eV", "formation_energy_in_r2scan_ev": 6.24, "correction_included_in_hse06_ev": 0.81, "bonds_of_the_added_C": "O at 1.27, Al at 2.02, Al at 2.11 Å", "new_bonds_between_anions": ["O67–C110 at 1.27 Å"], "unpaired_electrons_tried_in_either_method": [0, 2], "starts": {"HSE06": 1, "r²SCAN": 14}, "largest_force_ev_per_angstrom": 0.022, "relaxed_positions_of_atoms_that_moved_over_0.15_angstrom": {"Al2": [8.45, 10.47, 3.45], "Al6": [1.96, 3.21, 6.57], "Al7": [2.06, 7.52, 9.37], "Al11": [10.15, 2.44, 9.12], "Al18": [0.7, 10.05, 8.39], "Al19": [4.65, 8.53, 8.24], "Al24": [3.13, 0.72, 8.05], "Al25": [1.79, 9.0, 5.88], "Al27": [2.83, 9.77, 0.37], "Al28": [8.47, 0.25, 6.36], "Al29": [4.83, 7.67, 11.01], "Al38": [0.52, 5.81, 0.35], "Al39": [6.75, 8.58, 4.63], "Al41": [3.3, 6.35, 6.46], "O64": [0.8, 7.61, 10.66], "O67": [4.81, 9.14, 6.54], "O76": [0.79, 3.22, 7.99], "O81": [9.92, 9.77, 6.96], "O82": [2.07, 0.32, 9.37], "O87": [7.97, 8.5, 2.82], "O90": [7.93, 9.87, 5.01], "O92": [0.89, 8.29, 8.31], "O99": [5.25, 9.05, 3.82], "O100": [2.96, 7.72, 5.23], "O101": [2.08, -0.05, 6.91], "C110": [5.94, 8.57, 6.48]}}, {"charge": "+1", "unpaired_electrons": 1, "carriers": "on or beside the defect", "formation_energy_in_r2scan_ev": 8.45, "correction_included_in_hse06_ev": 0.19, "bonds_of_the_added_C": "O at 1.38, Al at 1.91, Al at 1.97, Al at 2.00 Å", "new_bonds_between_anions": ["O67–C110 at 1.38 Å"], "atoms_with_most_spin": [{"atom": "C110", "spin": 0.58}, {"atom": "O67", "spin": 0.23, "from_the_added_atom_angstrom": 1.4, "bonds": "C at 1.38, Al at 1.79 Å"}], "other_minima": [{"uncorrected_energy_over_this_in_hse06_ev": 0.96, "unpaired_electrons": 3}], "unpaired_electrons_tried_in_either_method": [1, 3], "starts": {"HSE06": 2, "r²SCAN": 20}, "largest_force_ev_per_angstrom": 0.012, "relaxed_positions_of_atoms_that_moved_over_0.15_angstrom": {"Al6": [2.0, 3.2, 6.6], "Al7": [2.05, 7.53, 9.36], "Al18": [0.68, 10.07, 8.37], "Al19": [4.69, 8.54, 8.2], "Al24": [3.17, 0.66, 8.01], "Al25": [1.82, 8.99, 5.89], "Al29": [4.8, 7.66, 11.02], "Al38": [0.52, 5.8, 0.32], "Al39": [6.62, 8.57, 4.87], "Al41": [3.33, 6.36, 6.47], "O51": [4.53, 10.19, 8.89], "O63": [3.32, 7.4, 7.95], "O64": [0.77, 7.61, 10.62], "O67": [4.68, 9.32, 6.58], "O76": [0.8, 3.23, 7.99], "O90": [7.9, 9.81, 4.98], "O92": [0.89, 8.31, 8.29], "O99": [5.26, 9.03, 3.85], "O100": [2.95, 7.68, 5.23], "O101": [2.03, 0.0, 6.88], "O103": [5.67, 7.57, 9.4], "C110": [5.86, 8.6, 6.62]}}, {"charge": "0", "unpaired_electrons": 2, "carriers": "on or beside the defect", "formation_energy_in_r2scan_ev": 9.59, "bonds_of_the_added_C": "Al at 1.91, Al at 1.95, Al at 2.04 Å", "atoms_with_most_spin": [{"atom": "C110", "spin": 1.51}, {"atom": "Al40", "spin": 0.12, "from_the_added_atom_angstrom": 2.0, "bonds": "O at 1.76, O at 1.78, O at 1.88, O at 2.00, C at 2.04 Å"}], "other_minima": [{"uncorrected_energy_over_this_in_hse06_ev": 0.2, "unpaired_electrons": 0}], "unpaired_electrons_tried_in_either_method": [0, 2], "starts": {"HSE06": 2, "r²SCAN": 20}, "largest_force_ev_per_angstrom": 0.029, "relaxed_positions_of_atoms_that_moved_over_0.15_angstrom": {"Al19": [4.5, 8.67, 7.96], "Al39": [6.56, 8.59, 4.84], "O90": [7.84, 9.81, 4.97], "C110": [5.93, 8.56, 6.64]}}, {"charge": "−1", "unpaired_electrons": 1, "carriers": "on or beside the defect", "lowest_of_the_charges_tried_at_fermi_levels": "above 2.67 eV and below 3.83 eV", "formation_energy_in_r2scan_ev": 11.42, "correction_included_in_hse06_ev": 0.24, "bonds_of_the_added_C": "Al at 1.84, Al at 1.86, Al at 1.91 Å", "atoms_with_most_spin": [{"atom": "C110", "spin": 0.76}], "unpaired_electrons_tried_in_either_method": [1], "starts": {"HSE06": 1, "r²SCAN": 14}, "largest_force_ev_per_angstrom": 0.013, "relaxed_positions_of_atoms_that_moved_over_0.15_angstrom": {"Al19": [4.43, 8.88, 7.66], "O67": [3.17, 9.78, 6.77], "O74": [8.44, 7.24, 6.45], "O90": [7.83, 9.76, 4.94], "O101": [1.32, 1.13, 6.99], "O103": [5.91, 7.5, 9.48], "C110": [6.04, 8.57, 6.81]}}, {"charge": "−2", "unpaired_electrons": 0, "lowest_of_the_charges_tried_at_fermi_levels": "above 3.83 eV", "formation_energy_in_r2scan_ev": 14.43, "correction_included_in_hse06_ev": 0.94, "bonds_of_the_added_C": "Al at 1.84, Al at 1.84, Al at 1.89, Al at 2.07 Å", "unpaired_electrons_tried_in_either_method": [0], "starts": {"HSE06": 1, "r²SCAN": 7}, "largest_force_ev_per_angstrom": 0.024, "relaxed_positions_of_atoms_that_moved_over_0.15_angstrom": {"Al6": [1.63, 2.79, 6.62], "Al10": [8.66, 2.83, 5.03], "Al19": [4.57, 8.97, 7.57], "Al28": [7.82, -0.06, 6.47], "O50": [10.33, 3.36, 5.21], "O51": [4.43, 10.34, 8.76], "O63": [3.44, 7.46, 7.85], "O66": [7.98, 1.78, 6.2], "O67": [3.23, 9.82, 6.7], "O70": [9.89, 5.92, 8.14], "O72": [7.46, 0.58, 8.15], "O74": [8.45, 7.19, 6.45], "O79": [2.03, 5.11, 6.65], "O81": [9.5, 9.76, 7.09], "O90": [7.92, 9.66, 4.89], "O101": [1.28, 1.07, 6.94], "O103": [5.86, 7.51, 9.44], "C110": [6.25, 8.88, 6.82]}}]}